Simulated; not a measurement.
{"formula": "K2RuONCl5", "space_group": "Pnma", "property": "elastic stiffness", "method": {"name": "r²SCAN, from the stresses under strains of about 1% with the atoms relaxed, at 0 K", "program": "dft", "known_error": "In our tests of r²SCAN on semiconductors and insulators without moments, the bulk modulus was typically 6% from the measured one (167 crystals), and the shear modulus 4%, mostly too high (57)."}, "notes": ["The constants are the independent ones, in Voigt's notation, with x along a and y in the plane of a and b.", "The first three moduli are a polycrystal's, as Hill's means of Reuss's and Voigt's bounds, and they give the sound speeds and the Debye temperature. The hydrostatic bulk modulus is a single crystal's, in the limit of zero pressure. The minimum conductivity is Cahill's estimate of what vibrations alone would carry in the same solid fully disordered, at high temperature, and isn't the crystal's.", "An elastically stable crystal can still have unstable vibrations.", "The remaining notes are on the crystal's structure and ground state.", "The gap of a halide in r²SCAN is typically 25 to 35% too narrow, by our tests."], "values": {"bulk_modulus_GPa": 15.6, "shear_modulus_GPa": 6.5, "young_modulus_GPa": 17.1, "poisson_ratio": 0.32, "elastically_stable": true, "elastic_constants_GPa": {"C11": 19.6, "C12": 10.9, "C13": 11.0, "C22": 38.1, "C23": 12.5, "C33": 19.8, "C44": 6.1, "C55": 7.2, "C66": 6.1}, "density_g_per_cm3": 2.68, "hydrostatic_bulk_modulus_GPa": 14.9, "bulk_modulus_bounds_GPa": [14.9, 16.3], "shear_modulus_bounds_GPa": [6.2, 6.8], "universal_anisotropy_index": 0.54, "bulk_over_shear_modulus": 2.4, "young_moduli_along_x_y_z_GPa": [13.0, 29.0, 12.4], "linear_compressibilities_along_x_y_z_per_TPa": [30.5, 8.21, 28.4], "longitudinal_sound_speed_km_per_s": 3.01, "transverse_sound_speed_km_per_s": 1.56, "mean_sound_speed_km_per_s": 1.74, "debye_temperature_K": 180, "minimum_lattice_thermal_conductivity_W_per_m_K": 0.41}, "structure": {"cell": {"a": 13.225, "b": 10.395, "c": 6.977}, "sites": [["K", "8d", 0.1458, 0.0013, 0.1446], ["Ru", "4c", 0.1071, 0.25, 0.674], ["O", "4c", 0.451, 0.25, 0.1091], ["N", "4c", 0.0089, 0.25, 0.5119], ["Cl", "4c", 0.0041, 0.25, 0.9554], ["Cl", "4c", 0.2227, 0.25, 0.4091], ["Cl", "4c", 0.2513, 0.25, 0.8777], ["Cl", "8d", 0.112, 0.0206, 0.6847]], "relaxed_in": "r²SCAN", "starting_structure": "a measured one from the Crystallography Open Database"}, "ground_state": {"method": "r²SCAN", "program": "dft", "energy_above_hull_meV_per_atom": 0, "magnetic_order": "none"}, "run_times": {"this_property": ["r²SCAN relaxation in a fixed cell for the elastic constants, 7 runs (40 atoms, 24 k-points): from 32 s (1 step) to 88 s (6 steps) on 16 vCPUs (Intel Xeon), summing to 8.0 min."]}}